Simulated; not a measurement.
{"formula": "ScNiIrZn", "space_group": "Pmmm", "property": "relaxed structure and formation energy", "method": {"name": "r²SCAN", "program": "our DFT code", "known_error": "On alloys and other crystals with few anions or none in our tests, it missed measured formation enthalpies by 0.05 eV per atom and volumes by 1.5% on average. Its competing phases and elements may have used any of our builds. Put on one zero, their energies agreed within 0.13 meV per atom in nine of ten, but about one magnetic run in fifty ended in another state."}, "notes": ["A learned potential took the relaxation's first steps, and DFT finished it. No distortion of lower symmetry was looked for, except any that an order of spins or orbitals brings, so the crystal may be unstable against one.", "The values with spin–orbit coupling rest on a further run, with no atom moved. All the others leave it out. In our tests on six compounds, our DFT code and VASP differed by 0.01 eV per atom on average in the coupling's effect on the formation energy.", "The hull is built from a list of measured and predicted phases of these elements, in the same method. Most of those were relaxed by a learned potential and then loosely by DFT, which in a few left the potential's cell as it was.", "In our tests the cohesive energies of 22 transition metals missed by 0.4 eV per atom on average, and a compound carries its elements' errors in proportion.", "The states at the Fermi level are averaged over about 0.1 eV.", "The formation energy is relative to hcp Sc (ferromagnetic in r²SCAN, unlike the real metal; the moments lower that metal by about 40 meV per Sc atom), ferromagnetic fcc Ni, fcc Ir and hcp Zn.", "Our list of phases has no other structure of this formula, so none was compared."], "structure": {"cell": {"a": 3.484, "b": 4.024, "c": 4.039}, "sites": [["Sc", "1a", 0, 0, 0], ["Ni", "1d", 0.5, 0, 0.5], ["Ir", "1f", 0.5, 0.5, 0], ["Zn", "1g", 0, 0.5, 0.5]], "relaxed_in": "r²SCAN", "before_relaxation": {"source": "a calculated one from the Alexandria database", "space_group": "Pmmm", "cell": {"a": 3.52, "b": 4.064, "c": 4.079}, "sites": [["Sc", "1a", 0, 0, 0], ["Ni", "1d", 0.5, 0, 0.5], ["Ir", "1f", 0.5, 0.5, 0], ["Zn", "1g", 0, 0.5, 0.5]]}}, "values": {"formation_energy_eV_per_atom": -0.587, "energy_above_hull_meV_per_atom": 101, "cohesive_energy_eV_per_atom": 4.91, "band_gap_eV": 0.0, "states_at_fermi_level_per_eV_per_atom": 0.19, "unenhanced_sommerfeld_coefficient_mJ_per_K2_per_mol_of_atoms": 0.44, "density_g_per_cm3": 10.59, "volume_Å3_per_atom": 14.15, "magnetic_order": "none", "formation_energy_with_spin_orbit_eV_per_atom": -0.574, "band_gap_with_spin_orbit_eV": 0.0, "states_at_fermi_level_with_spin_orbit_per_eV_per_atom": 0.19, "dimensions_of_bonding": 3, "is_polar": false, "nearest_neighbours_Å": {"Ni–Zn": 2.66, "Sc–Ir": 2.66}, "neighbours": {"Sc": "4 Ir at 2.66 Å, 4 Ni at 2.67 Å and 4 Zn at 2.85 Å [cuboctahedron]", "Ni": "4 Zn at 2.66 Å, 4 Sc at 2.67 Å and 4 Ir at 2.85 Å [cuboctahedron]", "Ir": "4 Sc at 2.66 Å, 4 Zn at 2.67 Å and 4 Ni at 2.85 Å [cuboctahedron]", "Zn": "4 Ni at 2.66 Å, 4 Ir at 2.67 Å and 4 Sc at 2.85 Å [cuboctahedron]"}, "shortest_distances_of_other_pairs_Å": {"Sc–Sc": 3.48, "Ni–Ni": 3.48, "Ir–Ir": 3.48, "Zn–Zn": 3.48}, "lowest_mixture_of_other_formulas": [{"formula": "ScIr", "space_group": "Pm-3m", "share_of_atoms": 0.5, "formation_energy_eV_per_atom": -1.122, "structure_is_from": "the Materials Project"}, {"formula": "NiZn", "space_group": "P4/mmm", "share_of_atoms": 0.5, "formation_energy_eV_per_atom": -0.254, "structure_is_from": "the Materials Project"}], "energy_above_that_mixture_meV_per_atom": 101}, "notes_on_the_results": {"notes": ["No lower state came from starting with parallel spins.", "Its electrons could fill whole bands, but these overlap the next by at least 1.45 eV."]}, "run_times": {"relaxation_and_ground_state": ["The learned potential PET-OMat, first guess at the structure, which DFT may not use (4 atoms): 7 s on 4 vCPUs (Intel Xeon).", "Our DFT code, r²SCAN single point, 4 runs (4 atoms): from 4 s (504 k-points, light settings) to 9 s (160 k-points, spin-polarised) on 4 vCPUs, summing to 24 s.", "Our DFT code, r²SCAN relaxation (4 atoms, 672 k-points, 5 steps): 14 s on 4 vCPUs (Intel Xeon).", "Our DFT code, r²SCAN relaxation (4 atoms, 3,696 k-points, 6 steps): 53 s on 16 vCPUs (Intel Xeon).", "Our DFT code, r²SCAN single point with band energies (4 atoms, 784 k-points, bands at 587 k-points): 8 s on 4 vCPUs (AMD EPYC).", "Our DFT code, r²SCAN single point with density of states (4 atoms, 2,662 k-points): 15 s on 4 vCPUs (AMD EPYC).", "Our DFT code, r²SCAN+SOC single point with density of states (4 atoms, 2,662 k-points): 12 s on 16 vCPUs (AMD EPYC).", "Together these used 22 vCPU-minutes."]}}